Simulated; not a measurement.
{"formula": "MgIn2Bi", "space_group": "P4/mmm", "property": "plasma frequency and Fermi velocity", "method": {"name": "r²SCAN+rVV10", "program": "The DFT code and BoltzTraP2 26.3.1", "known_error": "In our tests on 28 metals, its plasma frequencies missed the measured ones by 13% in the median and were mostly too high, most of all in the magnets Fe and FeSn, at 1.7 and 2.6 times the measured."}, "notes": ["BoltzTraP2 interpolated the bands from 468 irreducible k-points. The sums over the Fermi surface are at 300 K, without spin–orbit coupling. The plasma frequency is Drude's, unscreened. All electrons are taken to have one mean free path λ, which isn't calculated. Correlations that make electrons heavier are left out."], "structure": {"cell": {"a": 4.409, "c": 5.389}, "sites": [["Mg", "1a", 0, 0, 0], ["In", "2e", 0, 0.5, 0.5], ["Bi", "1c", 0.5, 0.5, 0]], "relaxed_in": "r²SCAN+rVV10", "starting_structure": "a calculated one from the Alexandria database"}, "values": {"plasma_frequency_eV": 7.57, "rms_fermi_velocity_1e5_m_per_s": 12.5, "resistivity_times_mean_free_path_1e-16_ohm_m2": 11.1, "lowest_plasma_frequency_eV": 7.54, "highest_plasma_frequency_eV": 7.64, "resistivity_times_mean_free_path_along_best_axis_1e-16_ohm_m2": 10.9, "resistivity_times_mean_free_path_along_worst_axis_1e-16_ohm_m2": 11.2}, "ground_state": {"method": "r²SCAN+rVV10", "program": "dft", "energy_above_hull_meV_per_atom": 92, "magnetic_order": "none"}, "notes_on_the_results": {"notes": ["The plasma frequency is 7.54 eV in the ab plane and 7.64 along c, with a root mean square of 7.57. On their own k-mesh, these sums have 0.37 states per eV and atom at the Fermi level.", "The resistivity times λ is 11.2 × 10⁻¹⁶ Ω m² in the ab plane and 10.9 along c, with a harmonic mean of 11.1."]}, "run_times": {"this_property": ["r²SCAN+rVV10 single point with band energies, 4 runs (4 atoms, 490 k-points): from 8 s (bands at 84 k-points) to 15 s (bands at 320 k-points) on 4 vCPUs (AMD EPYC), summing to 45 s.", "r²SCAN+rVV10 single point with band energies (4 atoms, 490 k-points, bands at 468 k-points): 8 s on 16 vCPUs (AMD EPYC).", "BoltzTraP2, band interpolation and Boltzmann transport, 3 runs (4 atoms, 5 bands): from 11 s (189 irreducible k-points) to 13 s (468 irreducible k-points) on 4 vCPUs (AMD EPYC), summing to 37 s.", "Together these used 7.6 vCPU-minutes."]}}